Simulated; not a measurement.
{"series": "Single impacts of Cl on a rearranged form of amorphous SiO₂ with F, along the normal, aimed at a point 0.1 Å from the highest Si atom", "what_changes": "the impact's energy", "about": "These values are gathered from the members' own records, and the series may have further members that aren't given here. A pair of members is compared in the methods that have both. The methods disagree on it if two put it in opposite orders, each by more than any stated margin, and it's otherwise too close to tell if one is within that margin. Signs are counted likewise. A percentage is null where the mean size is within the margin. Agreement between methods doesn't show that they're right.", "quantities": [{"quantity": "the projectile's greatest depth beneath the host's highest atom, in Å", "methods_and_checks": ["Each value is from one trajectory of a neutral atom into a slab at rest, by Born–Oppenheimer dynamics in VASP in the functional that is named. It hasn't been checked against measurements."], "members": [{"member": "5 eV", "r²SCAN": -1.33}, {"member": "25 eV", "note": "The run in r²SCAN was stopped early, at 282 fs. Its own record lists a doubt.", "r²SCAN": -0.46}]}, {"quantity": "the greatest kinetic energy of any of the slab's atoms, in eV", "methods_and_checks": ["Each value is from one trajectory of a neutral atom into a slab at rest, by Born–Oppenheimer dynamics in VASP in the functional that is named. It hasn't been checked against measurements."], "members": [{"member": "5 eV", "r²SCAN": 2.27}, {"member": "25 eV", "note": "The run in r²SCAN was stopped early, at 282 fs. Its own record lists a doubt.", "r²SCAN": 10.36}]}, {"quantity": "the potential energy at the step with the greatest force on the projectile, in eV", "methods_and_checks": ["Single points in VASP on structures from one r²SCAN trajectory for each member, counted from the slab at rest and the projectile far away. All the methods share those structures, and what an impact leaves is partly chance, so their agreement doesn't make a jump between members a trend. No such energy has been checked against a measurement."], "members": [{"member": "5 eV", "r²SCAN": 1.61, "r²SCAN+rVV10": 1.54, "PBEsol": 1.29, "RPBE": 1.8}, {"member": "25 eV", "note": "The run in r²SCAN was stopped early, at 282 fs. Its own record lists a doubt.", "r²SCAN": 8.5, "r²SCAN+rVV10": 8.39, "PBEsol": 7.79, "RPBE": 8.74}], "agreement": {"margin": 0.2, "all methods": {"on_each_member's_sign": {"agree": 2, "disagree": 0}, "on_each_pair's_order": {"agree": 1, "disagree": 0}}, "r²SCAN+rVV10 against r²SCAN": {"on_each_member's_sign": {"agree": 2, "disagree": 0}, "on_each_pair's_order": {"agree": 1, "disagree": 0}, "mean_difference": -0.09, "mean_absolute_difference_as_percent_of_the_mean_size": 1.8, "mean_absolute_difference_in_changes_between_members_as_percent_of_their_mean_size": 0.6}, "PBEsol against r²SCAN": {"on_each_member's_sign": {"agree": 2, "disagree": 0}, "on_each_pair's_order": {"agree": 1, "disagree": 0}, "mean_difference": -0.515, "mean_absolute_difference_as_percent_of_the_mean_size": 10.2, "mean_absolute_difference_in_changes_between_members_as_percent_of_their_mean_size": 5.7}, "RPBE against r²SCAN": {"on_each_member's_sign": {"agree": 2, "disagree": 0}, "on_each_pair's_order": {"agree": 1, "disagree": 0}, "mean_difference": 0.215, "mean_absolute_difference_as_percent_of_the_mean_size": 4.3, "mean_absolute_difference_in_changes_between_members_as_percent_of_their_mean_size": 0.7}}}]}